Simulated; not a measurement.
{"formula": "La2Cu2O5", "space_group": "C2/c", "property": "vacancy", "of": {"defect": "O vacancy", "site": ["O", "8f", 0.1726, 0.2767, 0.9618], "charge": 0}, "method": {"name": "r²SCAN supercell, relaxed in a fixed cell", "program": "dft", "known_error": "In 25 pure metals the vacancy's energy was 0.3 eV from the measured one on average and up to 1.1 eV off, and O's in twelve oxides 0.8 eV and up to 1.9; no alloy or metallic compound was checked, and of magnetic compounds only two oxides, whose O vacancies were 0.3 and 0.9 eV too high."}, "notes": ["It is in an antiferromagnetic supercell of 216 atoms that repeats every 8.9 Å.", "In the compound the chemical potential of O is at most its element's, and wherever it is lower, the vacancy costs less by as much.", "Only the neutral defect was calculated, though in a crystal with a gap a charged one may cost less.", "An element's sites are numbered in the order in which the structure lists them.", "The remaining notes are on the crystal's structure and ground state.", "A real form can lie above another if it is made at high pressure or temperature. DFT can also misrank two forms, as r²SCAN puts rutile above anatase, and hcp Co above bcc.", "r²SCAN can choose the wrong magnetic order, or give one to a crystal that really has none."], "caution": "The crystal's structure or ground state is in some doubt; see the notes after the results.", "structure": {"cell": {"a": 13.886, "b": 3.752, "c": 27.433, "beta": 102.6}, "sites": [["La", "8f", 0.1235, 0.2439, 0.4023], ["La", "8f", 0.1371, 0.2768, 0.2683], ["La", "8f", 0.1538, 0.2947, 0.1353], ["Cu", "8f", 0.0069, 0.2288, 0.6806], ["Cu", "8f", 0.0137, 0.2537, 0.5392], ["Cu", "8f", 0.1845, 0.1212, 0.0288], ["O", "4e", 0, 0.7721, 0.25], ["O", "8f", 0.0076, 0.272, 0.1808], ["O", "8f", 0.0119, 0.2415, 0.6098], ["O", "8f", 0.0406, 0.245, 0.035], ["O", "8f", 0.1726, 0.2767, 0.9618], ["O", "8f", 0.1716, 0.1962, 0.8378], ["O", "8f", 0.1874, 0.2095, 0.7084], ["O", "8f", 0.2029, 0.1868, 0.5863]], "relaxed_in": "r²SCAN", "starting_structure": "a calculated one from the Materials Project"}, "values": {"formation_energy_with_its_atom_put_in_its_element_eV": 2.05, "the_same_with_no_atom_moved_eV": 3.28, "element_as": "O₂ molecules", "change_of_net_moment_muB": 0.0}, "ground_state": {"method": "r²SCAN", "program": "dft", "energy_above_hull_meV_per_atom": 33, "magnetic_order": "antiferromagnetic"}, "notes_on_the_results": {"notes": ["Of the sites that DFT relaxed, the cheapest is O5.", "Relaxing moves the nearest atoms: 2 Cu by 0.01 to 0.14 Å inwards. The distances that shorten by 0.4 Å or more, to under 3.6 Å, are 3 La–O from 3.15 to 2.54 Å, 2 Cu–Cu from 3.80 to 3.10 Å, 2 Cu–O from 3.52 to 2.88 Å, 1 Cu–O from 3.52 to 3.07 Å, 1 Cu–O from 4.01 to 3.23 Å, 1 Cu–O from 3.89 to 3.45 Å and 6 more, which may include new bonds. Further out, 3 O move by 0.6 to 0.8 Å.", "The crystal's gap in r²SCAN is 0.71 eV, and the vacancy leaves 2.0 empty states in it, about 0.5 eV above the valence band. Its filled levels lie in the valence band or near it, so any electrons that it frees lie that low, which doesn't rule out a deep donor.", "The vacancy is set against the supercell relaxed without it, which lies 0.04 eV above the undistorted crystal. A learned potential (PET-OMat) gave DFT its first guesses. It also pushed the atoms around this vacancy to look for other minima, and the lowest that it reached in that way led DFT to a higher form. Also relaxed: O5 from a pushed guess, 0.09 eV higher (its largest move is O's 0.65 Å and its shortest new contact is Cu–O at 2.04 Å); another O5 from its first guess, 0.09 eV higher (its largest move is O's 0.72 Å and its shortest new contact is Cu–O at 2.02 Å); another O5 from the undistorted crystal, 0.13 eV higher (its largest move is O's 0.65 Å and its shortest new contact is La–O at 2.53 Å); O4 from its first guess, 0.25 eV higher; O3 from its first guess, 0.35 eV higher; another O4 from a pushed guess, 0.35 eV higher; O4 from the undistorted crystal, 0.36 eV higher; another O4 from its first guess, 0.40 eV higher; another O3 from its first guess, 0.57 eV higher; O3 from a pushed guess, 0.66 eV higher; O2 from its first guess, 0.73 eV higher; O3 from the undistorted crystal, 0.91 eV higher; and 2 more. Further sites were relaxed only with that potential, which puts O7, O6, another O7 and another O6 higher, though it can misrank them, but can't rule out another O2, O1, O8 and another O8.", "The remaining notes are on the crystal's structure and ground state.", "Another structure of this formula, a measured one (COD 2005541) in space group Pbam, lies 18 meV per atom below the crystal.", "Without a U, the gap in r²SCAN of a compound with moments on an open d shell can be several times too narrow."]}, "run_times": {"this_property": ["Choice of a supercell: 1 s on 16 vCPUs (AMD EPYC).", "The learned potential PET-OMat, relaxations of a supercell with a vacancy (215 atoms, 15 defect positions): 8.4 min on 16 vCPUs (AMD EPYC).", "r²SCAN relaxation in a fixed cell, 18 runs (6 k-points, spin-polarised): from 11 min (215 atoms, 6 steps) to 43 min (215 atoms, 13 steps) on 16 vCPUs (AMD EPYC), summing to 5.4 h.", "r²SCAN single point, 18 runs (spin-polarised): from 57 s (108 atoms, 12 k-points) to 18 min (215 atoms, 18 k-points) on 16 vCPUs (AMD EPYC), summing to 2.9 h.", "Together these used 135 vCPU-hours.", "Its runs, timed or not, include those on the perfect crystal, but not any shared ones behind its element's energy."]}}